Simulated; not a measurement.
{"formula": "SrAg2ZnIn", "space_group": "Imm2", "property": "relaxed structure and formation energy", "method": {"name": "r²SCAN", "program": "dft", "known_error": "On alloys and other crystals with few anions or none in our tests, it missed measured formation enthalpies by 0.05 eV per atom and volumes by 1.5% on average. Its competing phases and elements may have used any of our builds. Put on one zero, their energies agreed within 0.13 meV per atom in nine of ten, but about one magnetic run in fifty ended in another state."}, "notes": ["A learned potential took the relaxation's first steps, and DFT finished it. No distortion of lower symmetry was looked for, except any that an order of spins or orbitals brings, so the crystal may be unstable against one.", "The hull is built from a list of measured and predicted phases of these elements, in the same method. Most of those were relaxed by a learned potential and then loosely by DFT, which in a few left the potential's cell as it was.", "In our tests the cohesive energies of 22 transition metals missed by 0.4 eV per atom on average, and a compound carries its elements' errors in proportion.", "The states at the Fermi level are averaged over about 0.1 eV.", "A label such as Ag1 counts that element's sites, in the structure's order.", "The formation energy is relative to fcc Sr (ferromagnetic in r²SCAN, unlike the real metal; the moments lower that metal by about 8 meV per Sr atom), fcc Ag, hcp Zn and tetragonal In.", "Our list of phases has no other structure of this formula, so none was compared."], "structure": {"cell": {"a": 4.546, "b": 4.482, "c": 11.487}, "sites": [["Sr", "2a", 0, 0, 0], ["Ag", "2a", 0, 0, 0.3928], ["Ag", "2b", 0, 0.5, 0.7421], ["Zn", "2a", 0, 0, 0.6165], ["In", "2b", 0, 0.5, 0.2474]], "relaxed_in": "r²SCAN", "before_relaxation": {"source": "a calculated one from the Alexandria database", "space_group": "Imm2", "cell": {"a": 4.408, "b": 4.475, "c": 12.172}, "sites": [["Sr", "2a", 0, 0, 0], ["Ag", "2a", 0, 0, 0.3943], ["Ag", "2b", 0, 0.5, 0.7366], ["Zn", "2a", 0, 0, 0.608], ["In", "2b", 0, 0.5, 0.2489]]}}, "values": {"formation_energy_eV_per_atom": -0.274, "energy_above_hull_meV_per_atom": 50, "cohesive_energy_eV_per_atom": 2.55, "band_gap_eV": 0.0, "states_at_fermi_level_per_eV_per_atom": 0.4, "unenhanced_sommerfeld_coefficient_mJ_per_K2_per_mol_of_atoms": 0.95, "density_g_per_cm3": 6.86, "volume_Å3_per_atom": 23.4, "magnetic_order": "none", "dimensions_of_bonding": 3, "is_polar": true, "nearest_neighbours_Å": {"Ag–Zn": 2.57, "Zn–In": 2.73, "Sr–Ag": 3.42}, "neighbours": {"Sr": "8 Ag (4 at 3.42, 2 at 3.59 and 2 at 3.71 Å), 4 Zn at 3.46 Å and 4 In (2 at 3.62 and 2 at 3.69 Å)", "Ag1": "1 Zn at 2.57 Å, 2 In at 2.80 Å, 2 Ag at 2.86 Å and 4 Sr at 3.42 Å", "Ag2": "2 Zn at 2.66 Å, 2 Ag at 2.86 Å, 4 In at 3.19 Å and 4 Sr (2 at 3.59 and 2 at 3.71 Å) [distorted cuboctahedron]", "Zn": "3 Ag (1 at 2.57 and 2 at 2.66 Å), 2 In at 2.73 Å and 4 Sr at 3.46 Å", "In": "2 Zn at 2.73 Å, 6 Ag (2 at 2.80 and 4 at 3.19 Å) and 4 Sr (2 at 3.62 and 2 at 3.69 Å) [distorted cuboctahedron]"}, "lowest_mixture_of_other_formulas": [{"formula": "SrAg5", "space_group": "P6/mmm", "share_of_atoms": 0.425, "formation_energy_eV_per_atom": -0.181, "structure_is_from": "the Materials Project"}, {"formula": "SrIn2", "space_group": "P6_3/mmc", "share_of_atoms": 0.3, "formation_energy_eV_per_atom": -0.621, "structure_is_from": "the Materials Project"}, {"formula": "Sr4Zn51", "space_group": "R-3", "share_of_atoms": 0.191, "formation_energy_eV_per_atom": -0.219, "structure_is_from": "the Materials Project"}, {"formula": "Sr2Ag6Zn3", "space_group": "R-3c", "share_of_atoms": 0.084, "formation_energy_eV_per_atom": -0.226, "structure_is_by_analogy": true}], "energy_above_that_mixture_meV_per_atom": 50}, "notes_on_the_results": {"notes": ["No lower state came from starting with parallel spins."]}, "run_times": {"relaxation_and_ground_state": ["The learned potential PET-MAD, first guess at the structure, which DFT may not use (5 atoms): 12 s on 4 vCPUs (AMD EPYC).", "r²SCAN single point, 5 runs (5 atoms): from 8 s (72 k-points, spin-polarised) to 25 s (864 k-points) on 4 vCPUs (AMD EPYC), summing to 72 s.", "r²SCAN relaxation (5 atoms, 432 k-points, 6 steps): 27 s on 4 vCPUs (AMD EPYC).", "r²SCAN relaxation (5 atoms, 864 k-points, 9 steps): 28 s on 16 vCPUs (AMD EPYC).", "r²SCAN single point with band energies (5 atoms, 432 k-points, bands at 306 k-points): 43 s on 4 vCPUs (AMD EPYC).", "Together these used 18 vCPU-minutes."]}}